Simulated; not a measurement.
{"formula": "Tl2SeBr2Cl4", "space_group": "I4/m", "property": "refractive index and optical absorption", "method": {"name": "r²SCAN+rVV10 by independent particles, moved to HSE06's gap, without excitons, local fields, phonons or spin–orbit coupling", "program": "dft", "known_error": "In our tests on 54 crystals with direct gaps over 1.2 eV, it missed the refractive index measured below the gap by 3% on average, while Abbe numbers were about a quarter too high, and absorption near the edge was often only half the measured."}, "notes": ["If p, d or f levels of Tl form a band edge, spin–orbit coupling mixes them, which can brighten a weak or forbidden transition, though not one that parity forbids.", "The onsets share the error of HSE06's gap. In our tests on 150 semiconductors to which it gave 1 to 4 eV, HSE06 missed the measured gap by 0.3 eV on average, and was up to about 1 eV too narrow in ionic ones.", "In our tests on five halides of Tl or Pb, HSE06's gap with the coupling was 0.4 to 1.0 eV narrower than the measured one.", "Coordinates of k are in the reciprocal axes of the conventional cell.", "The remaining notes are on the crystal's structure and ground state.", "Without spin–orbit coupling, the gap in r²SCAN+rVV10 of a halide of Tl or Pb is typically about 10% too narrow."], "caution": "Some of these results are doubtful; see the notes after them.", "values": {"refractive_index_at_long_wavelengths": 2.41, "electronic_permittivity": 5.81, "refractive_index_at_589_nm": 2.62, "refractive_index_at_589_nm_by_polarisation": {"across c": 2.53, "along c": 2.81}, "birefringence_at_long_wavelengths": 0.157, "birefringence_at_589_nm": 0.278, "abbe_number": 7.3, "onset_of_direct_absorption_at_1_per_μm_eV": 2.97, "onset_above_band_gap_eV": 0.33, "onset_of_direct_absorption_at_10_per_μm_eV": 3.06, "direct_absorption_at_589_nm_per_μm": 0, "efficiency_of_an_ideal_solar_cell_0.5_μm_thick_by_direct_absorption_percent": 4.3}, "structure": {"cell": {"a": 6.977, "c": 10.156}, "sites": [["Tl", "4d", 0, 0.5, 0.25], ["Se", "2a", 0, 0, 0], ["Br", "4e", 0, 0, 0.2533], ["Cl", "8h", 0.2245, 0.2624, 0]], "relaxed_in": "r²SCAN+rVV10", "starting_structure": "a calculated one, made by putting other elements into a structure from the Materials Project or the Crystallography Open Database and relaxing it with the learned potential PET-OMat"}, "ground_state": {"method": "r²SCAN+rVV10", "program": "dft", "energy_above_hull_meV_per_atom": 2, "magnetic_order": "none"}, "notes_on_the_results": {"notes": ["Every transition is moved up by 0.54 eV, which makes the least direct gap 2.97 eV, as in HSE06. The band gap in HSE06 is 2.63 eV, and without phonons nothing is absorbed between the two.", "The transition across r²SCAN+rVV10's least direct gap, at the zone-boundary point k = (0.5, 0, 0.5), is weak: its Kane energy 2|p|²/m is 0.94 eV, as a mean over polarisations (0.81 across c and 1.2 along c). The first transition at that point whose mean Kane energy is 1 eV or more lies 0.27 eV higher. But absorption is strong just above that gap, so the transition across the least direct gap doesn't describe the edge.", "Up to 10 eV, the mean ε₂, smoothed by 0.1 eV, has peaks of 8.8 at 4.1 eV and 7.2 at 6.5 eV.", "Sunlight (AM1.5G) offers 4.7 mA/cm² above the band gap of 2.63 eV, of which a film 500 nm thick on a mirror, with no reflection at its front, absorbs 2.0 by direct transitions. With only the radiative loss of a perfect absorber with that gap, a film's efficiency would be 4.3%. With so indirect a gap a real film also absorbs with a phonon's help, as silicon does, and could be far more efficient.", "Spin–orbit coupling, which is left out, narrows the least direct gap by 0.05 eV, and may move the onsets by as much."]}, "run_times": {"this_property": ["HSE06 single point with band energies (9 atoms, 4×4×4 k-mesh, bands at 2 k-points): 20 s on 16 vCPUs (Intel Xeon).", "r²SCAN+rVV10 single point with independent-particle optics (9 atoms, 4×4×4 k-mesh, 87 bands, k·p interpolation between the k-points): 39 s on 4 vCPUs (Intel Xeon).", "r²SCAN+rVV10 single point with independent-particle optics (9 atoms, 4×4×4 k-mesh, 1 k-point for the optics, 17 empty bands): 24 s on 4 vCPUs (Intel Xeon).", "Together these used 9.5 vCPU-minutes."]}}